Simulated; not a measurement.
{"formula": "Er3Cu3Sb4", "space_group": "I-43d", "property": "band gap under pressure", "method": {"name": "r²SCAN, from cells of slightly less and more volume with the shape and atoms relaxed, at 0 K", "program": "our DFT code", "known_error": "In our tests of r²SCAN on nine mostly stiff crystals without moments, the gap's dE/d ln V was on average 1.0 eV from the measured one and its dE/dP 7 meV per GPa, though a soft crystal's error per GPa can be many times that; none of those tests used our PAW files with 4f in the core."}, "notes": ["With 4f held in the core, the band edges are those of the other electrons, and the real crystal may have a 4f level between them.", "The slopes leave out spin–orbit coupling, which can change them.", "The remaining notes are on the crystal's structure and ground state.", "Er is calculated as trivalent, with its 4f electrons held in the core, so their moment and levels are left out. Its PAW file is pslibrary's, regenerated with an added f projector that was set by agreement with VASP.", "With spin–orbit coupling a gap in r²SCAN is usually too narrow, so it needn't be nearer the real one than the gap without.", "The ground state's values with spin–orbit coupling are our DFT code's without it, plus the changes that VASP finds in r²SCAN, since our DFT code can't add it with our PAW files that hold 4f electrons in the core."], "caution": "Some of these results are doubtful; see the notes after them.", "structure": {"cell": {"a": 9.489}, "sites": [["Er", "12a", 0.375, 0, 0.25], ["Cu", "12b", 0.875, 0, 0.25], ["Sb", "16c", 0.0788, 0.0788, 0.0788]], "relaxed_in": "r²SCAN", "starting_structure": "a calculated one from the Materials Project"}, "values": {"gap_slope_with_pressure_meV_per_GPa": -0.7, "gap_slope_with_log_volume_eV": 0.06, "least_direct_gap_slope_with_log_volume_eV": -0.61, "hydrostatic_bulk_modulus_GPa": 85.8}, "ground_state": {"method": "r²SCAN", "program": "our DFT code", "energy_above_hull_meV_per_atom": 0, "band_gap_eV": 0.47, "band_gap_with_spin_orbit_eV": 0.36, "magnetic_order_without_4f_moments": "none"}, "notes_on_the_results": {"notes": ["With 2% less and more volume (steps of 0.02 in ln V), and the shape and atoms relaxed, the pressure changes by +1.79 and −1.64 GPa, which is a bulk modulus of 85.8 GPa.", "The r²SCAN gap changes by −1 meV when squeezed and by +1 meV when stretched, so dE/d ln V is 0.06 eV and dE/dP is −0.7 meV per GPa.", "The least direct gap changes by +13 meV when squeezed and by −12 meV when stretched, so its dE/d ln V is −0.61 eV and its dE/dP is 7.2 meV per GPa.", "A slope of under 1 eV in the volume is within the method's error, so even its sign is unsure.", "The remaining notes are on the crystal's structure and ground state.", "The ground state's band edges weren't searched for again with spin–orbit coupling, so its gap with that may be too wide.", "Without spin–orbit coupling, a narrow gap in r²SCAN of a compound of Sb, Te, Hg or Tl can be too wide as well as too narrow."]}, "run_times": {"this_property": ["Our DFT code, r²SCAN relaxation in a fixed cell, 3 runs (20 atoms, 5×5×5 k-mesh): from 14 s (1 step) to 25 s (2 steps) on 16 vCPUs (AMD EPYC), summing to 60 s.", "Our DFT code, r²SCAN single point with band energies, 3 runs (20 atoms, 4×4×4 k-mesh, bands at 10 k-points): 27 to 34 s each on 4 vCPUs (AMD EPYC), summing to 95 s.", "Together these used 22 vCPU-minutes."]}}